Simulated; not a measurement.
{"formula": "GeSb2Te4", "space_group": "Pbam", "property": "refractive index and optical absorption", "method": {"name": "r²SCAN with spin–orbit coupling, by independent particles, with the shift that would give HSE06's gap without the coupling, and without excitons, local fields or phonons", "program": "dft", "known_error": "In our tests it missed 15 measured gaps of compounds of Tl, Pb or Bi by 0.4 eV on average, mostly too low, and eight refractive indices were 4% too high."}, "notes": ["Each transition is smeared by 0.1 eV, which limits how well an onset is placed.", "Local fields would lower the index and the absorption most for light polarised perpendicular to its chains.", "The remaining notes are on the crystal's structure and ground state.", "Without spin–orbit coupling, a narrow gap in r²SCAN+rVV10 of a compound of Sb, Te, Hg or Tl can be too wide as well as too narrow."], "caution": "The crystal's structure or ground state is in some doubt; see the notes after the results.", "structure": {"cell": {"a": 8.022, "b": 14.026, "c": 4.152}, "sites": [["Ge", "2a", 0, 0, 0], ["Sb", "4h", 0.1686, 0.3593, 0.5], ["Te", "4g", 0.1021, 0.8003, 0], ["Te", "4h", 0.2444, 0.0512, 0.5]], "relaxed_in": "r²SCAN+rVV10", "starting_structure": "a calculated one from the Alexandria database"}, "values": {"refractive_index_at_long_wavelengths": 4.31, "electronic_permittivity": 18.6, "refractive_index_at_589_nm": 4.42, "refractive_index_at_589_nm_by_polarisation": {"along a": 4.54, "along b": 4.35, "along c": 4.43}, "birefringence_at_long_wavelengths": 0.435, "birefringence_at_589_nm": 0.196, "abbe_number": null, "onset_of_direct_absorption_at_1_per_μm_eV": 0.92, "onset_above_band_gap_eV": 0.54, "onset_of_direct_absorption_at_10_per_μm_eV": 1.12, "direct_absorption_at_589_nm_per_μm": 41, "efficiency_of_an_ideal_solar_cell_0.5_μm_thick_by_direct_absorption_percent": 6.8}, "measured": ["Measured on GeSb2Te4 (rock salt, Fm-3m): refractive index 3.6 (film, at 650 nm).", "Measured on GeSb2Te4 (amorphous): refractive index 4.1 (film, at 650 nm).", "Measured on GeSb2Te4 (rock salt, Fm-3m): refractive index 3.6 (film, at 650 nm, metastable crystalline)."], "ground_state": {"method": "r²SCAN+rVV10", "program": "dft", "energy_above_hull_meV_per_atom": 83, "magnetic_order": "none"}, "notes_on_the_results": {"notes": ["Every transition is moved up by 0.22 eV, which without the coupling would make the least direct gap 0.54 eV, as in HSE06. The coupling widens r²SCAN's least direct gap by 0.02 eV, to 0.34 eV, which the shift makes 0.56 eV. It widens r²SCAN's band gap by 0.03 eV, and the same change turns the 0.35 eV in HSE06 into 0.38 eV.", "Direct absorption that is under 1 per μm, but can still matter in a thick piece, begins at the least direct gap of 0.56 eV.", "Some polarisation reaches 1 per μm at 0.90 eV, and at 0.98 eV all of them do, a spread of 0.09 eV. By axis, it is first reached at 0.91 eV along a, 0.90 eV along b and 0.98 eV along c.", "Up to 8 eV, the mean ε₂, smoothed, has peaks of 14 at 1.4 eV, 19 at 2.5 eV and 18 at 3.7 eV.", "Light of 589 nm lies above the direct gap, so the index there is the real part of a complex one, which we haven't tested and which can change fast with the wavelength. The mean index doesn't rise from 656 nm to 486, where it is 4.56 and 3.98, so it has no Abbe number.", "Sunlight (AM1.5G) offers 67.1 mA/cm² above the band gap of 0.38 eV, of which a film 500 nm thick on a mirror, with no reflection at its front, absorbs 53.5 by direct transitions. With only the radiative loss of a perfect absorber with that gap, a film's efficiency would be 6.8%.", "Without the coupling, by the same functional and shift, absorption would reach 1 per μm at 0.98 eV, which is 0.63 eV above its band gap of 0.35 eV; the spread between polarisations would be 0.17 eV; at 589 nm the absorption would be 39 per μm and the index 4.50; a film's efficiency would be 5.5%.", "The onsets share the error of HSE06's gap. In our tests on 27 semiconductors to which it gave under 1 eV, HSE06 missed the measured gap by 0.2 eV on average.", "The remaining notes are on the crystal's structure and ground state.", "Another structure of this formula, one from Alexandria in space group R-3m, whose strongest bonds, judged by their lengths, form layers, lies 75 meV per atom below the crystal."]}, "run_times": {"this_property": ["r²SCAN single point, 2 runs (14 atoms): 18 s (30 k-points) and 29 s (84 k-points) on 4 vCPUs (AMD EPYC).", "r²SCAN single point with band energies, 2 runs (14 atoms, 60 k-points): 14 s (bands at 30 k-points) and 19 s (bands at 86 k-points) on 16 vCPUs (AMD EPYC).", "HSE06 single point with band energies, 3 runs (14 atoms, 32 k-points): from 40 s (bands at 9 k-points) to 46 s (bands at 8 k-points) on 32 vCPUs (AMD EPYC), summing to 2.2 min.", "r²SCAN+SOC single point with band energies (14 atoms, 36 k-points, with a search for the band edges over many further k-points): 22 s on 16 vCPUs (AMD EPYC).", "r²SCAN+SOC ground state and band symmetries (14 atoms, 48 k-points): 4.0 min on 16 vCPUs (AMD EPYC).", "r²SCAN+SOC single point with independent-particle optics (14 atoms, 150 k-points, 1,200-point k-mesh for the optics, 162 empty bands): 82 min on 32 vCPUs (AMD EPYC).", "r²SCAN single point with independent-particle optics (14 atoms, 150 k-points, 1,200-point k-mesh for the optics, 81 empty bands): 4.4 min on 16 vCPUs (AMD EPYC).", "r²SCAN single point with independent-particle optics (14 atoms, 72 k-points, 81 empty bands): 17 min on 4 vCPUs (AMD EPYC).", "Together these used 49 vCPU-hours."]}}